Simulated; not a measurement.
{"formula": "C17H18O3", "space_group": "P-1", "property": "band gap under pressure", "method": {"name": "r²SCAN+rVV10, from cells of slightly less and more volume with the shape and atoms relaxed, at 0 K", "program": "dft", "known_error": "In our tests of r²SCAN on nine mostly stiff crystals without moments, the gap's dE/d ln V was on average 1.0 eV from the measured one and its dE/dP 7 meV per GPa, though a soft crystal's error per GPa can be many times that."}, "notes": ["Its molecules, chains or layers are only weakly bound to one another, so the modulus, and any slope per GPa, is rough.", "The remaining notes are on the crystal's structure and ground state.", "In a crystal of molecules, the gap in r²SCAN+rVV10 was typically 35 to 45% narrower than by G₀W₀ in our tests."], "caution": "Some of these results are doubtful; see the notes after them.", "structure": {"cell": {"a": 6.182, "b": 9.144, "c": 11.666, "alpha": 87.42, "beta": 88.63, "gamma": 86.6}, "sites": [["C", "2i", 0.0272, 0.252, 0.4312], ["C", "2i", 0.0224, 0.915, 0.1997], ["C", "2i", 0.0643, 0.8701, 0.3262], ["C", "2i", 0.0695, 0.2607, 0.3137], ["C", "2i", 0.0738, 0.5889, 0.154], ["C", "2i", 0.0915, 0.31, 0.9027], ["C", "2i", 0.1436, 0.1949, 0.6314], ["C", "2i", 0.1672, 0.1731, 0.8364], ["C", "2i", 0.1931, 0.2136, 0.5088], ["C", "2i", 0.2078, 0.6608, 0.9795], ["C", "2i", 0.2481, 0.5719, 0.0853], ["C", "2i", 0.2615, 0.2256, 0.7222], ["C", "2i", 0.2785, 0.2296, 0.2707], ["C", "2i", 0.3323, 0.0824, 0.9091], ["C", "2i", 0.4023, 0.1813, 0.464], ["C", "2i", 0.4444, 0.1893, 0.3464], ["C", "2i", 0.4664, 0.4229, 0.6468], ["H", "2i", 0.0261, 0.9684, 0.8088], ["H", "2i", 0.0617, 0.7112, 0.7451], ["H", "2i", 0.0485, 0.5387, 0.2386], ["H", "2i", 0.1046, 0.963, 0.3758], ["H", "2i", 0.1369, 0.7258, 0.5363], ["H", "2i", 0.1665, 0.8968, 0.1451], ["H", "2i", 0.2013, 0.7886, 0.3332], ["H", "2i", 0.2365, 0.3679, 0.9211], ["H", "2i", 0.2549, 0.042, 0.9884], ["H", "2i", 0.3114, 0.2351, 0.179], ["H", "2i", 0.3087, 0.4746, 0.6231], ["H", "2i", 0.3957, 0.5046, 0.1], ["H", "2i", 0.3981, -0.0119, 0.8626], ["H", "2i", 0.3932, 0.8373, 0.6866], ["H", "2i", 0.4658, 0.1481, 0.9316], ["H", "2i", 0.4385, 0.4984, 0.3124], ["H", "2i", 0.4493, 0.6149, 0.4308], ["H", "2i", 0.4699, 0.856, 0.4775], ["O", "2i", 0.008, 0.7314, 0.9886], ["O", "2i", 0.3208, 0.6752, 0.8937], ["O", "2i", 0.4386, 0.305, 0.7294]], "relaxed_in": "r²SCAN+rVV10", "starting_structure": "a measured one from the Crystallography Open Database"}, "values": {"gap_slope_with_pressure_meV_per_GPa": -71.5, "gap_slope_with_log_volume_eV": 0.95, "least_direct_gap_slope_with_log_volume_eV": 0.55, "hydrostatic_bulk_modulus_GPa": 13.3}, "ground_state": {"method": "r²SCAN+rVV10", "program": "dft", "energy_above_hull_meV_per_atom": 191, "band_gap_eV": 2.55, "magnetic_order": "none"}, "notes_on_the_results": {"notes": ["With 2% less and more volume (steps of 0.02 in ln V), and the shape and atoms relaxed, the pressure changes by +0.29 and −0.24 GPa, which is a bulk modulus of 13.3 GPa. Each 1% of volume changes a by 0.45%, b by 0.43% and c by 0.13%, and the angles too.", "The r²SCAN+rVV10 gap changes by −19 meV when squeezed and by +19 meV when stretched, so dE/d ln V is 0.95 eV and dE/dP is −71.5 meV per GPa.", "The least direct gap changes by −11 meV when squeezed and by +11 meV when stretched, so its dE/d ln V is 0.55 eV and its dE/dP is −41.0 meV per GPa.", "A slope of under 1 eV in the volume is within the method's error, so even its sign is unsure."]}, "run_times": {"this_property": ["r²SCAN+rVV10 relaxation in a fixed cell, 11 runs (76 atoms, 64 k-points): from 62 s (1 step) to 4.7 min (10 steps) on 16 vCPUs (Intel Xeon), summing to 30 min.", "r²SCAN+rVV10 single point with band energies, 3 runs (76 atoms, 16 k-points, bands at 36 k-points): 22 to 31 s each on 16 vCPUs (Intel Xeon), summing to 78 s.", "Together these used 8.2 vCPU-hours."]}}